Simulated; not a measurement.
{"formula": "Bi3RuO7", "space_group": "C222_1", "property": "infrared spectrum", "method": {"name": "r²SCAN, from the harmonic vibrations at Γ and the Born charges, with those charges from Berry phases, and with the electronic permittivity in PBEsol+U (U = 3.5 eV on Ru)", "program": "dft", "known_error": "In our tests of r²SCAN on 200 measured infrared and Raman lines of 41 crystals, half of the frequencies were within 1.6% and nine in ten within 7%, soft ones worst, but no intensity was compared with a measurement; none of those tests was on a magnet."}, "notes": ["By symmetry, the optical modes are 14A, seen in Raman spectra alone; and 18B1 + 15B2 + 16B3, seen in both Raman and infrared spectra.", "Only a few kinds of bond are examined in naming a mode's motion, so it may also stretch others.", "The lines are at their harmonic, transverse frequencies, and a negative one is imaginary. Stability away from Γ wasn't calculated. Intensities are areas, averaged over directions and for a mole of the formula as it's written. A relative one has the largest as 100, and is null where symmetry forbids the line. Brackets give the direction of the field that is absorbed. Only the main shares of the kinetic energy are given.", "The values leave out spin–orbit coupling.", "The remaining notes are on the crystal's structure and ground state.", "The magnetic orders were compared without spin–orbit coupling, which is strong on Ru, and can change which is lowest.", "r²SCAN can choose the wrong magnetic order, or give one to a crystal that really has none."], "caution": "Some of these results are doubtful; see the notes after them.", "values": {"infrared_active_lines": 49, "strongest_line_cm-1": null, "as_calculated_for_the_unstable_structure": {"strongest_line_cm-1": 316, "its_intensity_km_per_mol": 3603, "total_intensity_km_per_mol": 24364, "highest_polar_longitudinal_frequency_cm-1": 712, "lines": [{"frequency_cm-1": -121, "symmetry": "B1 (∥ c)", "relative_intensity": 6, "raman_active": true, "kinetic_energy": "O 86%"}, {"frequency_cm-1": -61, "symmetry": "B1 (∥ c)", "relative_intensity": 8, "raman_active": true, "kinetic_energy": "Bi 51%, O 49%"}, {"frequency_cm-1": 33, "symmetry": "B2 (∥ b)", "relative_intensity": 8, "raman_active": true, "kinetic_energy": "O 76%, Ru 15%"}, {"frequency_cm-1": 55, "symmetry": "B1 (∥ c)", "relative_intensity": 1, "raman_active": true, "kinetic_energy": "Bi 91%"}, {"frequency_cm-1": 57, "symmetry": "A", "relative_intensity": null, "raman_active": true, "kinetic_energy": "Bi 98%"}, {"frequency_cm-1": 59, "symmetry": "B3 (∥ a)", "relative_intensity": 0, "raman_active": true, "kinetic_energy": "Bi 96%"}, {"frequency_cm-1": 69, "symmetry": "B1 (∥ c)", "relative_intensity": 0, "raman_active": true, "kinetic_energy": "Bi 67%, O 25%"}, {"frequency_cm-1": 69, "symmetry": "B2 (∥ b)", "relative_intensity": 0, "raman_active": true, "kinetic_energy": "Bi 90%"}, {"frequency_cm-1": 79, "symmetry": "A", "relative_intensity": null, "raman_active": true, "kinetic_energy": "Bi 94%"}, {"frequency_cm-1": 86, "symmetry": "A", "relative_intensity": null, "raman_active": true, "kinetic_energy": "Bi 98%"}, {"frequency_cm-1": 90, "symmetry": "B1 (∥ c)", "relative_intensity": 0, "raman_active": true, "kinetic_energy": "Bi 79%"}, {"frequency_cm-1": 92, "symmetry": "B1 (∥ c)", "relative_intensity": 3, "raman_active": true, "kinetic_energy": "Bi 65%, Ru 20%, O 15%"}, {"frequency_cm-1": 93, "symmetry": "B3 (∥ a)", "relative_intensity": 0, "raman_active": true, "kinetic_energy": "Bi 92%"}, {"frequency_cm-1": 113, "symmetry": "B1 (∥ c)", "relative_intensity": 15, "raman_active": true, "kinetic_energy": "Bi 49%, O 34%, Ru 17%"}, {"frequency_cm-1": 123, "symmetry": "B3 (∥ a)", "relative_intensity": 10, "raman_active": true, "kinetic_energy": "Bi 53%, O 30%, Ru 17%"}, {"frequency_cm-1": 125, "symmetry": "B2 (∥ b)", "relative_intensity": 0, "raman_active": true, "kinetic_energy": "Bi 88%"}, {"frequency_cm-1": 138, "symmetry": "B2 (∥ b)", "relative_intensity": 1, "raman_active": true, "kinetic_energy": "O 60%, Bi 40%"}, {"frequency_cm-1": 140, "symmetry": "B2 (∥ b)", "relative_intensity": 22, "raman_active": true, "kinetic_energy": "Bi 66%, O 34%"}, {"frequency_cm-1": 142, "symmetry": "A", "relative_intensity": null, "raman_active": true, "kinetic_energy": "Bi 92%"}, {"frequency_cm-1": 157, "symmetry": "B3 (∥ a)", "relative_intensity": 0, "raman_active": true, "kinetic_energy": "Bi 63%, O 22%"}, {"frequency_cm-1": 159, "symmetry": "B2 (∥ b)", "relative_intensity": 53, "raman_active": true, "kinetic_energy": "O 53%, Bi 42%"}, {"frequency_cm-1": 169, "symmetry": "A", "relative_intensity": null, "raman_active": true, "kinetic_energy": "O 53%, Ru 40%"}, {"frequency_cm-1": 179, "symmetry": "B1 (∥ c)", "relative_intensity": 0, "raman_active": true, "kinetic_energy": "O 69%, Ru 26%"}, {"frequency_cm-1": 187, "symmetry": "B2 (∥ b)", "relative_intensity": 0, "raman_active": true, "kinetic_energy": "Bi 79%, O 21%"}, {"frequency_cm-1": 194, "symmetry": "B1 (∥ c)", "relative_intensity": 0, "raman_active": true, "kinetic_energy": "O 71%, Ru 29%"}, {"frequency_cm-1": 199, "symmetry": "B3 (∥ a)", "relative_intensity": 51, "raman_active": true, "kinetic_energy": "O 90%"}, {"frequency_cm-1": 226, "symmetry": "A", "relative_intensity": null, "raman_active": true, "kinetic_energy": "O 96%"}, {"frequency_cm-1": 228, "symmetry": "B1 (∥ c)", "relative_intensity": 0, "raman_active": true, "kinetic_energy": "O 90%"}, {"frequency_cm-1": 242, "symmetry": "B3 (∥ a)", "relative_intensity": 5, "raman_active": true, "kinetic_energy": "O 96%"}, {"frequency_cm-1": 245, "symmetry": "B1 (∥ c)", "relative_intensity": 1, "raman_active": true, "kinetic_energy": "O 94%"}, {"frequency_cm-1": 252, "symmetry": "A", "relative_intensity": null, "raman_active": true, "kinetic_energy": "O 96%"}, {"frequency_cm-1": 262, "symmetry": "B2 (∥ b)", "relative_intensity": 0, "raman_active": true, "kinetic_energy": "Ru 79%, O 21%"}, {"frequency_cm-1": 269, "symmetry": "A", "relative_intensity": null, "raman_active": true, "kinetic_energy": "O 97%"}, {"frequency_cm-1": 274, "symmetry": "B2 (∥ b)", "relative_intensity": 0, "raman_active": true, "kinetic_energy": "O 94%"}, {"frequency_cm-1": 282, "symmetry": "B3 (∥ a)", "relative_intensity": 13, "raman_active": true, "kinetic_energy": "O 96%"}, {"frequency_cm-1": 310, "symmetry": "B2 (∥ b)", "relative_intensity": 58, "raman_active": true, "kinetic_energy": "O 74%, Ru 24%"}, {"frequency_cm-1": 312, "symmetry": "A", "relative_intensity": null, "raman_active": true, "kinetic_energy": "O 68%, Ru 30%"}, {"frequency_cm-1": 316, "symmetry": "B1 (∥ c)", "relative_intensity": 100, "raman_active": true, "kinetic_energy": "O 65%, Ru 34%"}, {"frequency_cm-1": 319, "symmetry": "B3 (∥ a)", "relative_intensity": 26, "raman_active": true, "kinetic_energy": "O 92%"}, {"frequency_cm-1": 327, "symmetry": "B3 (∥ a)", "relative_intensity": 38, "raman_active": true, "kinetic_energy": "O 92%"}, {"frequency_cm-1": 334, "symmetry": "B1 (∥ c)", "relative_intensity": 10, "raman_active": true, "kinetic_energy": "O 89%"}, {"frequency_cm-1": 334, "symmetry": "B2 (∥ b)", "relative_intensity": 13, "raman_active": true, "kinetic_energy": "O 91%"}, {"frequency_cm-1": 347, "symmetry": "A", "relative_intensity": null, "raman_active": true, "kinetic_energy": "O 98%"}, {"frequency_cm-1": 352, "symmetry": "B2 (∥ b)", "relative_intensity": 30, "raman_active": true, "kinetic_energy": "O 70%, Ru 26%"}, {"frequency_cm-1": 358, "symmetry": "B1 (∥ c)", "relative_intensity": 0, "raman_active": true, "kinetic_energy": "O 99%"}, {"frequency_cm-1": 359, "symmetry": "B3 (∥ a)", "relative_intensity": 2, "raman_active": true, "kinetic_energy": "O 100%"}, {"frequency_cm-1": 364, "symmetry": "A", "relative_intensity": null, "raman_active": true, "kinetic_energy": "O 88%"}, {"frequency_cm-1": 366, "symmetry": "B3 (∥ a)", "relative_intensity": 18, "raman_active": true, "kinetic_energy": "O 69%, Ru 29%"}, {"frequency_cm-1": 397, "symmetry": "B2 (∥ b)", "relative_intensity": 19, "raman_active": true, "kinetic_energy": "O 94%"}, {"frequency_cm-1": 420, "symmetry": "B3 (∥ a)", "relative_intensity": 15, "raman_active": true, "kinetic_energy": "O 96%"}, {"frequency_cm-1": 431, "symmetry": "B1 (∥ c)", "relative_intensity": 5, "raman_active": true, "kinetic_energy": "O 98%"}, {"frequency_cm-1": 448, "symmetry": "B3 (∥ a)", "relative_intensity": 0, "raman_active": true, "kinetic_energy": "O 99%"}, {"frequency_cm-1": 468, "symmetry": "B1 (∥ c)", "relative_intensity": 18, "raman_active": true, "kinetic_energy": "O 86%", "motion": "stretches Ru–O"}, {"frequency_cm-1": 471, "symmetry": "A", "relative_intensity": null, "raman_active": true, "kinetic_energy": "O 98%"}, {"frequency_cm-1": 499, "symmetry": "B2 (∥ b)", "relative_intensity": 28, "raman_active": true, "kinetic_energy": "O 88%"}, {"frequency_cm-1": 499, "symmetry": "A", "relative_intensity": null, "raman_active": true, "kinetic_energy": "O 94%", "motion": "stretches Ru–O"}, {"frequency_cm-1": 501, "symmetry": "B3 (∥ a)", "relative_intensity": 32, "raman_active": true, "kinetic_energy": "O 100%"}, {"frequency_cm-1": 522, "symmetry": "B2 (∥ b)", "relative_intensity": 19, "raman_active": true, "kinetic_energy": "O 96%", "motion": "stretches Ru–O"}, {"frequency_cm-1": 527, "symmetry": "B1 (∥ c)", "relative_intensity": 42, "raman_active": true, "kinetic_energy": "O 99%", "motion": "stretches Ru–O"}, {"frequency_cm-1": 568, "symmetry": "B3 (∥ a)", "relative_intensity": 2, "raman_active": true, "kinetic_energy": "O 99%", "motion": "stretches Ru–O"}, {"frequency_cm-1": 580, "symmetry": "B1 (∥ c)", "relative_intensity": 0, "raman_active": true, "kinetic_energy": "O 97%", "motion": "stretches Ru–O"}, {"frequency_cm-1": 636, "symmetry": "A", "relative_intensity": null, "raman_active": true, "kinetic_energy": "O 99%", "motion": "stretches Ru–O"}, {"frequency_cm-1": 712, "symmetry": "B3 (∥ a)", "relative_intensity": 0, "raman_active": true, "kinetic_energy": "O 100%", "motion": "stretches Ru–O"}]}}, "structure": {"cell": {"a": 7.784, "b": 10.733, "c": 7.5}, "sites": [["Bi", "4a", 0.0438, 0, 0], ["Bi", "8c", 0.2354, 0.2629, 0.7585], ["Ru", "4a", 0.5012, 0, 0], ["O", "4b", 0, 0.1358, 0.25], ["O", "4b", 0, 0.5527, 0.25], ["O", "4b", 0, 0.862, 0.25], ["O", "8c", 0.1684, 0.3715, 0.0389], ["O", "8c", 0.1983, 0.3816, 0.4671]], "relaxed_in": "r²SCAN", "starting_structure": "a calculated one from the Alexandria database"}, "ground_state": {"method": "r²SCAN", "program": "dft", "energy_above_hull_meV_per_atom": 14, "magnetic_order": "antiferromagnetic"}, "notes_on_the_results": {"notes": ["HSE06 gave no electronic permittivity. The response to a field didn't converge with the k-points of our usual mesh, and no finer one was run. So PBEsol stood in for HSE06, with a U of 3.5 eV on Ru. In our tests PBEsol+U's value was 8 to 34% above HSE06's in seven magnets, and 81% in one with a narrow gap, so it doesn't compare well with another crystal's in HSE06.", "No line or strength counts as a value, since the structure is unstable.", "The Born charges, as means over directions and each element's atoms, are 5.09 for Bi, 9.43 for Ru and −3.53 for O. A line's dipole needn't follow from the mean Born charges, since their principal values run from 3.82 to 6.06 for Bi and from −7.49 to −1.24 for O.", "An imaginary frequency means that in r²SCAN the crystal would distort along that vibration. Moving the atoms along the vibration at 121i cm⁻¹ would lower the space group to P2_1.", "The remaining notes are on the crystal's structure and ground state.", "The ground state's band edges weren't searched for again with spin–orbit coupling, so its gap with that may be too wide.", "Without a U, the gap in r²SCAN of a compound with moments on an open d shell can be several times too narrow."]}, "run_times": {"this_property": ["r²SCAN finite-difference Γ-point phonons with their ground state (44 atoms, 72 k-points, spin-polarised): 2.6 h on 16 vCPUs (AMD EPYC).", "r²SCAN single point with Berry-phase polarisation, 34 runs (44 atoms, 100 k-points, spin-polarised): 6.8 to 20 min each on 16 vCPUs (AMD EPYC), summing to 7.0 h.", "HSE06 single point (44 atoms, 18 k-points, spin-polarised): 3.5 min on 16 vCPUs (AMD EPYC).", "HSE06 DFPT permittivity and Born charges with their ground state (44 atoms, 18 k-points, spin-polarised): 15 h on 32 vCPUs (AMD EPYC).", "PBEsol+U single point, 7 runs (44 atoms, spin-polarised): from 17 s (3×3×3 k-mesh) to 34 s (72 k-points) on 16 vCPUs (AMD EPYC), summing to 2.6 min.", "PBEsol+U search for the lowest filling of the orbitals (44 atoms, 4 k-points, spin-polarised, light settings): 70 s on 4 vCPUs (AMD EPYC).", "PBEsol+U single point with band energies, 3 runs (44 atoms, 72 k-points, spin-polarised): from 58 s (bands at 17 k-points) to 2.1 min (bands at 73 k-points) on 16 vCPUs (AMD EPYC), summing to 4.2 min.", "PBEsol+U DFPT permittivity and Born charges with their ground state (44 atoms, 72 k-points, 800-point k-mesh for the field's response in a reduced basis, spin-polarised): 78 min on 32 vCPUs (Intel Xeon).", "Together these used 693 vCPU-hours."]}}